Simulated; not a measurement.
{"material": "amorphous Al₅₇Si₂₃Mg₂₀ oxide", "nominal_atomic_percent": {"Al": 22.66, "Mg": 7.95, "O": 60.24, "Si": 9.15}, "how_its_cells_were_made": "The learned potential PET-MAD-S 1.6 cooled 6 melts of about 98 atoms (starting temperature 3600 to 4500 K) at 80 to 98 K/ps, with its pressure corrected to DFT's, to 45% of their starting temperature, and then to 300 K in a few ps. VASP, in r²SCAN+rVV10 without spin, then relaxed each glass's atoms and volume at 0 K. Springs kept the hot anions from pairing. So fast a quench leaves more disorder than a real glass has, and the composition may really crystallise or unmix.", "cell": "Number 4 of 6. One cell's values scatter about the glass's.", "atoms_in_the_cell": {"Al": 22, "Mg": 8, "O": 59, "Si": 9}, "structure": {"method": "A learned potential's quench, last relaxed in r²SCAN+rVV10 by our DFT code.", "cubic_cell_side_angstrom": 10.418, "positions_angstrom": {"Al": [[3.2, 0.65, 2.37], [7.74, 9.17, 4.71], [7.54, 1.03, 0.71], [10.1, 9.29, 6.53], [5.52, 3.21, 8.17], [1.2, 6.88, 2.54], [8.52, 3.43, 9.48], [7.93, 7.36, 9.03], [4.93, 6.35, 8.59], [1.16, 3.67, 9.26], [5.69, 6.99, 3.88], [0.49, 1.59, 1.29], [2.57, 6.83, 9.82], [1.09, 2.86, 3.54], [7.25, 8.25, 1.46], [4.67, 1.54, 5.09], [9.53, 9.57, 2.02], [8.43, 0.47, 8.68], [2.76, 5.02, 7.63], [1.18, 9.58, 8.6], [8.1, 4.54, 4.7], [1.63, 9.07, 1.13]], "Mg": [[3.25, 1.33, 10.2], [4.36, 5.71, 1.63], [4.27, 8.36, 1.17], [7.55, 6.81, 6.31], [2.23, 7.37, 6.33], [5.23, 4.31, 5.18], [5.16, 9.23, 6.45], [7.2, 5.38, 1.3]], "O": [[7.91, 7.05, 0.31], [4.1, 0.31, 3.88], [6.52, 6.8, 8.06], [8.77, 4.37, 0.55], [8.71, 8.4, 5.97], [9.95, 10.19, 8.14], [1.68, 8.39, 9.83], [4.53, 4.68, 8.14], [6.26, 6.86, 2.2], [1.85, 6.67, 4.22], [6.81, 1.91, 1.98], [2.1, 3.23, 7.78], [6.57, 0.76, 9.65], [8.84, 1.75, 10.05], [7.92, 1.5, 7.37], [2.0, 5.18, 9.47], [8.99, 5.21, 6.08], [4.56, 8.28, 3.17], [5.72, 2.79, 6.43], [8.53, 4.89, 3.02], [6.65, 5.63, 4.88], [1.08, 5.62, 6.98], [8.25, 0.52, 4.98], [1.4, 2.42, 10.4], [1.79, 1.6, 2.58], [4.24, 2.04, 8.62], [2.22, 4.11, 3.71], [8.2, 9.84, 0.9], [4.3, 5.71, 3.66], [7.61, 9.15, 8.76], [3.39, 5.13, 5.88], [2.23, 0.59, 8.46], [4.96, 9.34, 8.35], [3.25, 1.57, 6.09], [0.42, 5.52, 1.88], [6.0, 0.51, 5.68], [0.43, 10.34, 0.75], [3.28, 6.82, 8.0], [5.03, 2.8, 3.84], [0.25, 10.18, 5.16], [1.09, 8.56, 7.18], [3.49, 8.69, 5.54], [0.24, 8.22, 2.03], [3.18, 10.06, 0.86], [5.9, 8.96, 0.44], [10.3, 3.07, 2.18], [9.94, 4.06, 8.49], [0.01, 2.36, 4.79], [6.92, 3.72, 9.02], [4.21, 1.89, 1.5], [9.71, 0.7, 2.84], [4.39, 6.66, 10.27], [6.31, 8.16, 5.15], [2.58, 7.13, 1.4], [9.24, 6.62, 8.17], [7.68, 2.91, 4.97], [2.26, 9.4, 3.01], [8.12, 8.74, 3.05], [5.58, 4.2, 1.58]], "Si": [[9.64, 4.5, 1.9], [5.43, 2.72, 2.21], [9.96, 5.4, 7.39], [2.93, 1.8, 7.63], [2.85, 5.39, 4.37], [6.12, 9.63, 9.38], [9.8, 0.91, 4.46], [7.2, 1.7, 5.95], [3.5, 9.16, 4.01]]}}, "density": {"method": "The volume that VASP's r²SCAN+rVV10 gave after the learned potential's quench.", "known_error": "It was 4% from the measured density (root mean square) in 45 oxide glasses and dense films.", "g_per_cm3": 2.91}, "thermal_conductivity": {"method": "Calculated by the harmonic theory of Allen and Feldman, in r²SCAN+rVV10 without spin, by our plane-wave PAW DFT code. That relaxed the cell's atoms again at its volume, to 0.003 eV/Å, and found its force constants by perturbation theory, at 500 eV and Γ. They were interpolated to 4×4×4 wavevectors, with the long-ranged forces of the Born charges. A mode's diffusivity sums its couplings to the others by the heat flux, and we gave that sum's delta function a Gaussian's standard deviation of 1.5 meV, which is four spacings of the lower half of the modes. The modes have Bose–Einstein statistics, and the structure is frozen at every temperature. Anharmonicity, the long free paths of sound waves, any electrons' heat and a film's interfaces are left out.", "known_error": "It usually reads low, and it failed its check on films. For about 55 bulk oxide glasses at room temperature, it gave a median 0.8 of the measured value, and 0.65 to 1.1 for eight in ten. About a quarter of those were measured as diffusivities, which we multiplied by our own heat capacities. For 19 oxide and nitride films the median was 0.8 too, but that range was 0.5 to 1.6, and it predicted the changes between one laboratory's films no better than assuming none. In–Zn and In–Ga–Zn oxides read 0.45 to 0.75, and no oxide of Hf or Zr could be checked. Other temperatures are nearly unchecked, and the cold values can be much lower still, as Si₃N₄'s was at 100 K.", "at_300_k_w_per_m_k": 1.29, "along_x_y_and_z_at_300_k_w_per_m_k": [1.23, 1.3, 1.33], "by_temperature_w_per_m_k": {"100 K": 0.535, "150 K": 0.818, "200 K": 1.03, "250 K": 1.18, "300 K": 1.29, "400 K": 1.43, "500 K": 1.51, "600 K": 1.56}}, "dielectric_response": {"method": "Perturbation theory in r²SCAN+rVV10 by our DFT code, on a shifted 2×2×2 mesh, with the ions' part from the harmonic modes at Γ. One soft mode can dominate that part in a cell.", "known_error": "These weren't themselves checked against measurements. In 356 oxide cells both constants were a median 2% above those of a method in VASP, whose static constant erred by about 25% against measured oxides. That one was 1.6 to 1.8 times too high for five of nine films with much La or Zr, and only 0.4 to 0.6 of the four highest measured constants, those of Nb₂O₅, SrTa₂O₆, LaLuO₃ and a bismuth borate.", "electronic_dielectric_constant": 2.64, "static_dielectric_constant": 7.62, "mean_born_charges_e": {"Al": 2.73, "Mg": 2.04, "O": -1.77, "Si": 3.11}}, "run_times": ["r²SCAN+rVV10 relaxation, perturbation theory with a field and Allen–Feldman sums in our DFT code (98 atoms): 389 s on 16 vCPUs (AMD EPYC)."]}